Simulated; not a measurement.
{"material": "amorphous Hf₀.₈Ge₀.₂O₂ on Si", "family": "amorphous insulators on silicon, germanium and other cubic channels", "design": {"channel": "Si", "host": "Hf", "guest": "Ge", "share": 0.2, "nitrogen": 0}, "what": "one periodic stack of amorphous Hf₀.₈Ge₀.₂O₂ and Si(001), with two interfaces", "formula": "Hf32Ge8O96Si88", "method": "A stack is periodic, with two abrupt interfaces on Si(001), and has no native oxide, interlayer, hydrogen or fixed charge. The insulator has just enough extra anions to take the electrons of the faces' cut bonds. The insulator was melted and quenched between the faces by the learned potential PET-MAD, with every mass set to 25 u, under restraints that keep the channel whole, its back bonds free of anions, the anions apart and the film unpolarised. Then r²SCAN relaxed it for up to about eight steps at one k-point, with the channel's inner planes held, and lined up the two sides by the potentials at their atoms. The insulator's edges are medians over 6 cells of the glass alone, which PET-MAD quenched and r²SCAN relaxed. They are from PBE0 with 1/ε∞ of exact exchange, in one snapshot of PET-MAD's zero-point and 300 K vibrations. The channel's edges are HSE06's at r²SCAN's lattice, with the valence edge raised as spin–orbit coupling raises r²SCAN's. The code is our DFT code, but for the channel's lattice and spin–orbit shift and the glass's ε∞, which are VASP's.", "check_against_measurements": {"summary": "This method failed its check, against internal photoemission from one group on 12 channels and photoemission from seven groups on silicon. Between channels, a change in the insulator's conduction edge over the channel's valence edge was 0.68 eV off (root mean square), where 0.5 was allowed and predicting no change gives 0.70. A change of insulator was 0.69 eV off for electrons, against 0.64, and 0.87 for holes, against 0.92. Without silica, both were about twice as far off as predicting no change. Against internal photoemission, the conduction edges of insulators other than silica lay 0.5 eV too low on silicon, on average, and 0.5 eV too high on germanium. Barriers for holes were 0.7 eV too high on average, and Al₂O₃'s and HfO₂'s on silicon 0.9 to 2.3 eV too high. Nine of the alloy channels weren't compared, SiGe among them. The channel's gap, which the barrier for electrons subtracts, is unchecked, as are the density, the permittivity and the bonds.", "properties": {}}, "caveats": ["The potential feels no long-range field, and it sets where the ions near the interface end up, and so the interface's dipole. Melting eight pairs again in r²SCAN moved their mean barriers by up to 0.7 eV, and the standard errors leave that out.", "A stack has a gap if r²SCAN gives it over 0.3 eV at its one k-point. The others are averaged in, and the mean is unsound if they are the majority.", "By our own rule, a cell is partly crystallised if its cations' strongest Bragg peak is over half a perfect crystal's. Glassy ones have 0.15 to 0.4 of it, and some lie between.", "The hybrid's gaps of these glasses can miss those of real films by about 2 eV either way. Silica's is 9.9 eV against a measured 8.9 (Afanas'ev and Stesmans, 2000)."], "against_photoemission": "This very pair wasn't compared. In the check's HfO₂ on Si, the insulator's conduction edge over the channel's valence edge is 0.65 eV below the median of 3 series of measurements (whose values span 0.1 eV), and the barrier for holes is 1.12 eV above the median of 6 series of measurements (whose values span 0.6 eV). In the check's Hf₀.₉Si₀.₁O₂ on Si, the insulator's conduction edge over the channel's valence edge is 0.25 eV below one group's measured value, and the barrier for holes is 0.63 eV above one group's measured value. This design may miss by another amount.", "this_stack": {"electron_barrier_ev": 2.498, "hole_barrier_ev": 2.455, "r2scan_gap_at_one_k_point_ev": 0.533}, "mean_of_all_stacks": {"electron_barrier_ev": 1.753, "hole_barrier_ev": 3.199, "percent_with_a_gap": 60.0}, "partly_crystallised": false, "strongest_bragg_peak_of_the_cations": 0.216, "mean_atom_of_the_channel_faces": {"bonds_to_insulator_anions": 2.125, "bonds_to_insulator_cations": 0.0, "bonds_along_the_face": 0.0, "share_with_under_four_bonds": 0.0}, "largest_force_left_ev_angstrom": 0.052, "quench_ps": 14.1, "structure_from_learned_potential": {"lattice_angstrom": [[10.88, 0.0, 0.0], [0.0, 10.88, 0.0], [0.0, 0.0, 32.332]], "sites_fractional": [["Si", 0.9823, 0.9751, 0.4202], ["Si", 0.2694, 0.2638, 0.4154], ["Si", 0.9868, 0.4567, 0.4172], ["Si", 0.2512, 0.7619, 0.4292], ["Si", 0.5275, 0.0202, 0.4168], ["Si", 0.7557, 0.2626, 0.4236], ["Si", 0.4703, 0.4814, 0.4259], ["Si", 0.7728, 0.7643, 0.4172], ["Si", 0.1269, 0.3647, 0.3731], ["Si", 0.3803, 0.1221, 0.3758], ["Si", 0.1366, 0.8803, 0.3797], ["Si", 0.3694, 0.6295, 0.3831], ["Si", 0.6236, 0.3828, 0.3816], ["Si", 0.8721, 0.1247, 0.3807], ["Si", 0.627, 0.8698, 0.3766], ["Si", 0.8864, 0.6187, 0.3793], ["Si", 0.9952, 0.2422, 0.3355], ["Si", 0.2516, 0.0022, 0.3355], ["Si", 0.007, 0.7517, 0.3379], ["Si", 0.2514, 0.5038, 0.3371], ["Si", 0.5048, 0.2551, 0.3369], ["Si", 0.7506, 0.0008, 0.3365], ["Si", 0.4954, 0.7465, 0.3378], ["Si", 0.7506, 0.5024, 0.3378], ["Si", 0.125, 0.125, 0.2944], ["Si", 0.375, 0.375, 0.2944], ["Si", 0.125, 0.625, 0.2944], ["Si", 0.375, 0.875, 0.2944], ["Si", 0.625, 0.125, 0.2944], ["Si", 0.875, 0.375, 0.2944], ["Si", 0.625, 0.625, 0.2944], ["Si", 0.875, 0.875, 0.2944], ["Si", 0.0, 0.0, 0.2524], ["Si", 0.25, 0.25, 0.2524], ["Si", 0.0, 0.5, 0.2524], ["Si", 0.25, 0.75, 0.2524], ["Si", 0.5, 0.0, 0.2524], ["Si", 0.75, 0.25, 0.2524], ["Si", 0.5, 0.5, 0.2524], ["Si", 0.75, 0.75, 0.2524], ["Si", 0.125, 0.375, 0.2103], ["Si", 0.375, 0.125, 0.2103], ["Si", 0.125, 0.875, 0.2103], ["Si", 0.375, 0.625, 0.2103], ["Si", 0.625, 0.375, 0.2103], ["Si", 0.875, 0.125, 0.2103], ["Si", 0.625, 0.875, 0.2103], ["Si", 0.875, 0.625, 0.2103], ["Si", 0.0, 0.25, 0.1682], ["Si", 0.25, 0.0, 0.1682], ["Si", 0.0, 0.75, 0.1682], ["Si", 0.25, 0.5, 0.1682], ["Si", 0.5, 0.25, 0.1682], ["Si", 0.75, 0.0, 0.1682], ["Si", 0.5, 0.75, 0.1682], ["Si", 0.75, 0.5, 0.1682], ["Si", 0.125, 0.125, 0.1262], ["Si", 0.375, 0.375, 0.1262], ["Si", 0.125, 0.625, 0.1262], ["Si", 0.375, 0.875, 0.1262], ["Si", 0.625, 0.125, 0.1262], ["Si", 0.875, 0.375, 0.1262], ["Si", 0.625, 0.625, 0.1262], ["Si", 0.875, 0.875, 0.1262], ["Si", 0.9985, 0.0018, 0.0843], ["Si", 0.248, 0.2528, 0.0816], ["Si", 0.9968, 0.5028, 0.0827], ["Si", 0.2537, 0.747, 0.0858], ["Si", 0.4972, 0.0003, 0.0825], ["Si", 0.7427, 0.2586, 0.085], ["Si", 0.4985, 0.5008, 0.0814], ["Si", 0.7483, 0.75, 0.0814], ["Si", 0.1187, 0.3777, 0.0391], ["Si", 0.3732, 0.1263, 0.0391], ["Si", 0.13, 0.8736, 0.0459], ["Si", 0.3746, 0.6311, 0.0413], ["Si", 0.626, 0.3783, 0.0374], ["Si", 0.8711, 0.136, 0.0458], ["Si", 0.6181, 0.8717, 0.0386], ["Si", 0.877, 0.6303, 0.0378], ["Si", 0.9679, 0.2699, 0.9976], ["Si", 0.2581, 0.9805, 0.9996], ["Si", 0.0276, 0.7448, 0.9989], ["Si", 0.2239, 0.5314, 0.0003], ["Si", 0.5211, 0.2271, 0.996], ["Si", 0.7338, 0.0275, 0.0043], ["Si", 0.4884, 0.8036, 0.9808], ["Si", 0.7732, 0.4872, 0.9937], ["O", 0.0735, 0.9042, 0.8069], ["O", 0.8561, 0.5199, 0.8697], ["O", 0.5191, 0.391, 0.574], ["Hf", 0.206, 0.8128, 0.8424], ["Hf", 0.2294, 0.6663, 0.5829], ["O", 0.1235, 0.6361, 0.9832], ["O", 0.2553, 0.4131, 0.7108], ["O", 0.2524, 0.959, 0.8728], ["O", 0.517, 0.094, 0.8926], ["O", 0.6217, 0.6321, 0.8759], ["O", 0.0297, 0.0092, 0.4658], ["Hf", 0.5134, 0.5442, 0.535], ["O", 0.731, 0.2607, 0.4732], ["O", 0.579, 0.9979, 0.5361], ["Hf", 0.4386, 0.8761, 0.5151], ["Hf", 0.1392, 0.3412, 0.5979], ["Hf", 0.2577, 0.5375, 0.9012], ["O", 0.7091, 0.3468, 0.6996], ["Hf", 0.2434, 0.0125, 0.5839], ["O", 0.1209, 0.7047, 0.4448], ["O", 0.3154, 0.8944, 0.7932], ["O", 0.8543, 0.8773, 0.5255], ["O", 0.6305, 0.2449, 0.6261], ["O", 0.0822, 0.7711, 0.6023], ["Hf", 0.629, 0.0771, 0.5916], ["O", 0.5149, 0.2487, 0.7491], ["Hf", 0.5949, 0.1514, 0.4952], ["O", 0.8068, 0.9914, 0.9613], ["O", 0.973, 0.0089, 0.8818], ["O", 0.3953, 0.6061, 0.5743], ["Hf", 0.3845, 0.058, 0.8477], ["O", 0.25, 0.3877, 0.7879], ["O", 0.3399, 0.8076, 0.4659], ["O", 0.0668, 0.9897, 0.5546], ["Hf", 0.767, 0.7087, 0.5195], ["Hf", 0.9042, 0.6694, 0.7426], ["O", 0.8834, 0.7148, 0.8053], ["Hf", 0.4836, 0.2902, 0.8915], ["O", 0.1441, 0.9882, 0.6364], ["O", 0.2469, 0.6807, 0.6496], ["O", 0.3335, 0.6276, 0.7299], ["Ge", 0.2858, 0.2102, 0.5084], ["O", 0.4621, 0.6787, 0.9545], ["O", 0.7536, 0.5938, 0.7189], ["Hf", 0.6728, 0.0122, 0.9126], ["O", 0.0271, 0.2462, 0.8378], ["O", 0.0695, 0.2504, 0.6456], ["Hf", 0.3277, 0.2715, 0.7435], ["O", 0.6893, 0.096, 0.7395], ["O", 0.3199, 0.7021, 0.8835], ["O", 0.561, 0.7363, 0.5249], ["O", 0.4506, 0.0837, 0.6019], ["O", 0.7453, 0.5014, 0.6327], ["O", 0.6834, 0.2085, 0.5503], ["O", 0.4946, 0.9933, 0.4653], ["Hf", 0.9055, 0.8611, 0.8459], ["O", 0.3007, 0.0555, 0.5241], ["O", 0.4906, 0.5169, 0.4736], ["O", 0.1845, 0.6407, 0.8129], ["Ge", 0.6823, 0.4978, 0.6839], ["Hf", 0.4244, 0.2744, 0.6168], ["O", 0.7334, 0.5486, 0.95], ["Hf", 0.9399, 0.8703, 0.5821], ["O", 0.1803, 0.6352, 0.5242], ["Hf", 0.1917, 0.5555, 0.7592], ["O", 0.9916, 0.8303, 0.9603], ["O", 0.519, 0.033, 0.7975], ["O", 0.8739, 0.3637, 0.4227], ["Hf", 0.0916, 0.7789, 0.6706], ["O", 0.913, 0.8608, 0.6475], ["Hf", 0.8564, 0.0219, 0.7488], ["O", 0.9619, 0.634, 0.6672], ["O", 0.4799, 0.8723, 0.8515], ["O", 0.4708, 0.2825, 0.9538], ["O", 0.3027, 0.2054, 0.8785], ["O", 0.2615, 0.194, 0.5984], ["O", 0.6971, 0.5297, 0.5431], ["O", 0.874, 0.8725, 0.4247], ["Hf", 0.1743, 0.0005, 0.7661], ["O", 0.1305, 0.9193, 0.711], ["O", 0.2678, 0.4706, 0.9573], ["O", 0.7702, 0.1549, 0.8952], ["Hf", 0.0887, 0.1048, 0.6814], ["Hf", 0.922, 0.5648, 0.613], ["Ge", 0.4984, 0.8594, 0.7929], ["Hf", 1.0, 0.0086, 0.9416], ["O", 0.2647, 0.1488, 0.7977], ["O", 0.9003, 0.3898, 0.5863], ["O", 0.8493, 0.702, 0.5795], ["O", 0.8631, 0.8501, 0.7317], ["O", 0.1738, 0.0193, 0.9612], ["O", 0.7426, 0.2261, 0.8071], ["O", 0.8734, 0.379, 0.9832], ["Hf", 0.502, 0.7465, 0.8961], ["O", 0.7474, 0.8855, 0.8772], ["O", 0.6248, 0.1172, 0.9826], ["O", 0.3205, 0.8482, 0.5646], ["O", 0.0404, 0.7416, 0.8684], ["O", 0.6558, 0.0216, 0.6574], ["O", 0.2402, 0.1344, 0.7167], ["Hf", 0.3468, 0.541, 0.6769], ["O", 0.624, 0.1319, 0.4272], ["O", 0.1902, 0.3098, 0.5359], ["O", 0.9972, 0.5238, 0.776], ["O", 0.7139, 0.7179, 0.4594], ["Ge", 0.7172, 0.5169, 0.8961], ["Ge", 0.0719, 0.6115, 0.4871], ["Hf", 0.9958, 0.5799, 0.836], ["O", 0.5261, 0.5214, 0.6735], ["O", 0.3711, 0.4337, 0.8744], ["Ge", 0.8128, 0.9844, 0.6534], ["O", 0.9203, 0.6338, 0.4992], ["O", 0.088, 0.6851, 0.7268], ["O", 0.8478, 0.006, 0.8104], ["Ge", 0.5956, 0.179, 0.7921], ["O", 0.0672, 0.4722, 0.4594], ["O", 0.2966, 0.4121, 0.6258], ["Hf", 0.6132, 0.1993, 0.6932], ["Hf", 0.8704, 0.1609, 0.8461], ["O", 0.5646, 0.8719, 0.941], ["O", 0.1002, 0.5256, 0.5956], ["O", 0.0215, 0.1042, 0.7483], ["Hf", 0.7149, 0.3732, 0.5826], ["O", 0.4386, 0.2489, 0.6778], ["O", 0.6388, 0.3816, 0.8901], ["O", 0.3669, 0.3737, 0.424], ["O", 0.363, 0.8844, 0.984], ["O", 0.8122, 0.0093, 0.5983], ["Ge", 0.9515, 0.0534, 0.5139], ["O", 0.4917, 0.2397, 0.8297], ["O", 0.892, 0.0856, 0.6848], ["Hf", 0.1975, 0.3, 0.8404], ["O", 0.4441, 0.2471, 0.5008], ["O", 0.1213, 0.4632, 0.8685], ["O", 0.22, 0.2063, 0.4581], ["O", 0.994, 0.1871, 0.9576]]}, "structure_after_r2scan": {"lattice_angstrom": [[10.88, 0.0, 0.0], [0.0, 10.88, 0.0], [0.0, 0.0, 32.332]], "sites_fractional": [["Si", 0.9815, 0.9717, 0.4216], ["Si", 0.2681, 0.2635, 0.4167], ["Si", 0.9837, 0.4535, 0.4187], ["Si", 0.2479, 0.7622, 0.4307], ["Si", 0.5299, 0.0206, 0.4182], ["Si", 0.7504, 0.2631, 0.4263], ["Si", 0.468, 0.4802, 0.4277], ["Si", 0.7714, 0.7631, 0.4186], ["Si", 0.1255, 0.3644, 0.3742], ["Si", 0.381, 0.1222, 0.3773], ["Si", 0.1351, 0.8797, 0.3794], ["Si", 0.3679, 0.6296, 0.3835], ["Si", 0.6215, 0.3822, 0.3814], ["Si", 0.872, 0.1243, 0.3813], ["Si", 0.6263, 0.8691, 0.3776], ["Si", 0.8851, 0.6176, 0.3805], ["Si", 0.9948, 0.242, 0.336], ["Si", 0.2525, 0.0027, 0.3361], ["Si", 0.0053, 0.7498, 0.3385], ["Si", 0.2504, 0.5027, 0.3379], ["Si", 0.5034, 0.2541, 0.3374], ["Si", 0.75, 0.0005, 0.3374], ["Si", 0.4953, 0.7465, 0.3381], ["Si", 0.7505, 0.502, 0.3383], ["Si", 0.125, 0.125, 0.2944], ["Si", 0.375, 0.375, 0.2944], ["Si", 0.125, 0.625, 0.2944], ["Si", 0.375, 0.875, 0.2944], ["Si", 0.625, 0.125, 0.2944], ["Si", 0.875, 0.375, 0.2944], ["Si", 0.625, 0.625, 0.2944], ["Si", 0.875, 0.875, 0.2944], ["Si", 0.0, 0.0, 0.2524], ["Si", 0.25, 0.25, 0.2524], ["Si", 0.0, 0.5, 0.2524], ["Si", 0.25, 0.75, 0.2524], ["Si", 0.5, 0.0, 0.2524], ["Si", 0.75, 0.25, 0.2524], ["Si", 0.5, 0.5, 0.2524], ["Si", 0.75, 0.75, 0.2524], ["Si", 0.125, 0.375, 0.2103], ["Si", 0.375, 0.125, 0.2103], ["Si", 0.125, 0.875, 0.2103], ["Si", 0.375, 0.625, 0.2103], ["Si", 0.625, 0.375, 0.2103], ["Si", 0.875, 0.125, 0.2103], ["Si", 0.625, 0.875, 0.2103], ["Si", 0.875, 0.625, 0.2103], ["Si", 0.0, 0.25, 0.1682], ["Si", 0.25, 0.0, 0.1682], ["Si", 0.0, 0.75, 0.1682], ["Si", 0.25, 0.5, 0.1682], ["Si", 0.5, 0.25, 0.1682], ["Si", 0.75, 0.0, 0.1682], ["Si", 0.5, 0.75, 0.1682], ["Si", 0.75, 0.5, 0.1682], ["Si", 0.125, 0.125, 0.1262], ["Si", 0.375, 0.375, 0.1262], ["Si", 0.125, 0.625, 0.1262], ["Si", 0.375, 0.875, 0.1262], ["Si", 0.625, 0.125, 0.1262], ["Si", 0.875, 0.375, 0.1262], ["Si", 0.625, 0.625, 0.1262], ["Si", 0.875, 0.875, 0.1262], ["Si", 0.9994, 0.0008, 0.0854], ["Si", 0.2501, 0.2512, 0.0824], ["Si", 0.9977, 0.5019, 0.083], ["Si", 0.2533, 0.7501, 0.0855], ["Si", 0.4969, 0.0008, 0.083], ["Si", 0.7434, 0.2576, 0.0853], ["Si", 0.5058, 0.4968, 0.0815], ["Si", 0.7496, 0.7482, 0.0825], ["Si", 0.12, 0.373, 0.0406], ["Si", 0.3729, 0.1266, 0.0392], ["Si", 0.1271, 0.8741, 0.0463], ["Si", 0.3592, 0.6083, 0.0444], ["Si", 0.6275, 0.3747, 0.0365], ["Si", 0.8723, 0.1322, 0.0474], ["Si", 0.6217, 0.872, 0.041], ["Si", 0.8752, 0.6281, 0.0388], ["Si", 0.9711, 0.2628, 0.0006], ["Si", 0.2601, 0.9777, 0.0015], ["Si", 0.0236, 0.7428, 0.0013], ["Si", 0.2153, 0.5229, 0.9984], ["Si", 0.5213, 0.2237, 0.9965], ["Si", 0.7355, 0.0256, 0.0059], ["Si", 0.5, 0.8111, 0.9832], ["Si", 0.7783, 0.4813, 0.9956], ["O", 0.0889, 0.8947, 0.8083], ["O", 0.8602, 0.5128, 0.8705], ["O", 0.5185, 0.3904, 0.5758], ["Hf", 0.2176, 0.7974, 0.8419], ["Hf", 0.2278, 0.6651, 0.5829], ["O", 0.119, 0.6329, 0.9869], ["O", 0.2569, 0.4125, 0.71], ["O", 0.2764, 0.9333, 0.8753], ["O", 0.5309, 0.0799, 0.8919], ["O", 0.6192, 0.6162, 0.8814], ["O", 0.0341, 0.999, 0.4671], ["Hf", 0.5105, 0.5432, 0.5369], ["O", 0.7202, 0.2714, 0.4755], ["O", 0.5751, 0.9961, 0.538], ["Hf", 0.4358, 0.8764, 0.5164], ["Hf", 0.1358, 0.3376, 0.5994], ["Hf", 0.2584, 0.5206, 0.8966], ["O", 0.7095, 0.3436, 0.701], ["Hf", 0.2347, 0.0105, 0.5836], ["O", 0.1179, 0.7055, 0.4464], ["O", 0.3289, 0.8854, 0.7946], ["O", 0.8524, 0.8773, 0.5262], ["O", 0.6315, 0.2432, 0.6273], ["O", 0.071, 0.7579, 0.6032], ["Hf", 0.6281, 0.0758, 0.5927], ["O", 0.5179, 0.2352, 0.7496], ["Hf", 0.5933, 0.1509, 0.4969], ["O", 0.8079, 0.986, 0.9634], ["O", 0.9886, 0.9953, 0.8822], ["O", 0.394, 0.6028, 0.5777], ["Hf", 0.3971, 0.039, 0.8467], ["O", 0.2596, 0.3762, 0.7864], ["O", 0.3365, 0.8064, 0.4675], ["O", 0.0604, 0.9886, 0.555], ["Hf", 0.7632, 0.7067, 0.5211], ["Hf", 0.9097, 0.6585, 0.742], ["O", 0.894, 0.7046, 0.8055], ["Hf", 0.4928, 0.2723, 0.8905], ["O", 0.1356, 0.9778, 0.6362], ["O", 0.2464, 0.6807, 0.6497], ["O", 0.3369, 0.6237, 0.7297], ["Ge", 0.2838, 0.2081, 0.5089], ["O", 0.4713, 0.6781, 0.9635], ["O", 0.7533, 0.5883, 0.7207], ["Hf", 0.6869, 0.9991, 0.9114], ["O", 0.0435, 0.2264, 0.8375], ["O", 0.0687, 0.2462, 0.6478], ["Hf", 0.3339, 0.2667, 0.74], ["O", 0.6952, 0.094, 0.7411], ["O", 0.3292, 0.6851, 0.8856], ["O", 0.5563, 0.7353, 0.5273], ["O", 0.4513, 0.0834, 0.6042], ["O", 0.7469, 0.4996, 0.6338], ["O", 0.6809, 0.2068, 0.5516], ["O", 0.4946, 0.9933, 0.4665], ["Hf", 0.9199, 0.8487, 0.8461], ["O", 0.2988, 0.0533, 0.525], ["O", 0.4902, 0.5172, 0.4751], ["O", 0.1975, 0.6232, 0.8142], ["Ge", 0.6838, 0.4945, 0.6847], ["Hf", 0.4226, 0.2715, 0.6173], ["O", 0.7425, 0.5409, 0.9514], ["Hf", 0.9367, 0.8681, 0.5833], ["O", 0.1809, 0.6285, 0.5246], ["Hf", 0.1972, 0.5449, 0.7581], ["O", 0.9894, 0.8261, 0.9621], ["O", 0.5373, 0.0157, 0.7992], ["O", 0.8704, 0.3613, 0.4252], ["Hf", 0.0926, 0.7742, 0.6713], ["O", 0.9095, 0.8557, 0.6487], ["Hf", 0.8617, 0.0127, 0.7493], ["O", 0.9589, 0.6284, 0.6696], ["O", 0.4991, 0.8496, 0.8513], ["O", 0.4701, 0.2722, 0.9535], ["O", 0.3144, 0.1835, 0.8774], ["O", 0.2573, 0.1874, 0.6011], ["O", 0.6943, 0.5295, 0.5445], ["O", 0.8713, 0.8721, 0.427], ["Hf", 0.1844, 0.9912, 0.7657], ["O", 0.1419, 0.911, 0.711], ["O", 0.2611, 0.4696, 0.9549], ["O", 0.79, 0.1396, 0.8965], ["Hf", 0.0895, 0.0978, 0.6817], ["Hf", 0.9231, 0.5681, 0.6136], ["Ge", 0.5109, 0.8441, 0.7922], ["Hf", 0.0036, 0.0024, 0.9421], ["O", 0.2781, 0.1353, 0.7972], ["O", 0.9004, 0.3907, 0.5875], ["O", 0.8389, 0.7044, 0.5816], ["O", 0.8713, 0.8416, 0.733], ["O", 0.1783, 0.007, 0.9616], ["O", 0.7538, 0.2133, 0.8086], ["O", 0.8796, 0.3737, 0.9863], ["Hf", 0.5036, 0.7359, 0.8993], ["O", 0.7645, 0.8693, 0.8791], ["O", 0.6271, 0.1159, 0.986], ["O", 0.3154, 0.846, 0.5659], ["O", 0.0523, 0.7259, 0.8685], ["O", 0.6557, 0.0189, 0.6595], ["O", 0.2417, 0.1292, 0.7163], ["Hf", 0.349, 0.5412, 0.6759], ["O", 0.6307, 0.1291, 0.4294], ["O", 0.192, 0.3063, 0.5381], ["O", 0.0044, 0.5131, 0.7754], ["O", 0.7128, 0.717, 0.461], ["Ge", 0.7234, 0.5038, 0.8978], ["Ge", 0.0698, 0.61, 0.4879], ["Hf", 0.001, 0.5667, 0.8353], ["O", 0.5278, 0.5193, 0.6747], ["O", 0.3708, 0.4098, 0.8729], ["Ge", 0.8115, 0.9803, 0.6544], ["O", 0.9211, 0.6347, 0.5031], ["O", 0.0932, 0.6794, 0.7273], ["O", 0.8592, 0.9925, 0.8107], ["Ge", 0.6081, 0.1645, 0.7906], ["O", 0.0631, 0.4701, 0.4611], ["O", 0.2946, 0.4064, 0.627], ["Hf", 0.6151, 0.1962, 0.6935], ["Hf", 0.8844, 0.1478, 0.8457], ["O", 0.5667, 0.872, 0.9418], ["O", 0.1014, 0.5222, 0.5979], ["O", 0.0283, 0.09, 0.7494], ["Hf", 0.7158, 0.3724, 0.5834], ["O", 0.4398, 0.2508, 0.679], ["O", 0.6473, 0.3666, 0.8937], ["O", 0.3644, 0.3731, 0.4272], ["O", 0.3698, 0.88, 0.9913], ["O", 0.8112, 0.0082, 0.5997], ["Ge", 0.9415, 0.0426, 0.5124], ["O", 0.5071, 0.2252, 0.8295], ["O", 0.8938, 0.0793, 0.686], ["Hf", 0.2138, 0.2823, 0.8385], ["O", 0.442, 0.2456, 0.5027], ["O", 0.122, 0.4441, 0.8662], ["O", 0.2165, 0.2053, 0.4591], ["O", 0.0011, 0.1785, 0.9614]]}, "definitions": "The barrier for holes is the channel's valence edge less the insulator's, and that for electrons is the insulator's conduction edge less the channel's. By our own rule, the glass's valence edge passes over one filled level for every 20 anions, which in oxides usually puts it 0.2 to 0.7 eV under the highest, and with nitrogen can put it further. Its conduction edge passes over up to as many empty levels that are spread over fewer than ten atoms.", "run_times": ["r²SCAN and HSE06 on the channel's crystal in our DFT code (8 atoms): 26 s on 16 vCPUs (Intel Xeon).", "melt, quench and vibrations of the glass with PET-MAD, 6 runs (105 atoms): 1,122 to 1,193 s each on 4 vCPUs (Intel Xeon).", "r²SCAN relaxation of the glass in our DFT code, 6 runs (105 atoms): 299 to 1,637 s each on 16 vCPUs (Intel Xeon).", "levels of the glass in our DFT code, once with HSE06 and twice with dielectric-dependent PBE0, 6 runs (105 atoms): 559 to 3,301 s each on 16 vCPUs (Intel Xeon).", "melt and quench of the insulator on the channel with PET-MAD, 10 runs (224 atoms): 444 to 1,572 s each on 16 vCPUs (AMD EPYC, Intel Xeon).", "r²SCAN relaxation of the stack in our DFT code, 10 runs (224 atoms): 157 to 998 s each on 16 vCPUs (AMD EPYC, Intel Xeon)."]}